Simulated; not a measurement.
{"conductor": "NiAl (CsCl type)", "boundary": "Σ9 (221)[1-10] symmetric tilt boundary", "disorientation_deg": 38.9, "guest": "W in place of Ni", "series": ["The resistance that guests add to the Σ9 (221)[1-10] symmetric tilt boundary of NiAl (CsCl type)", "The resistance that W adds to conductors' grain boundaries"], "method": "Landauer transmission at zero bias between two semi-infinite perfect crystals, from plane-wave PAW DFT in our DFT code, in r²SCAN, PBEsol and LAK (the meta-GGA of Lebeda, Aschebrock and Kümmel), all on one structure. The junction's potential comes from a slab of 103 atoms, with about 15 Å or more of each crystal, k-points that span 38 Å or more, a Gaussian smearing of 0.1 eV and no search for lower electronic states. Each crystal's potential comes from a bulk run of its own. The plane waves fade out smoothly around 480 eV in r²SCAN, 360 eV in PBEsol and 570 eV in LAK. The conductance per area, G, is averaged over the electrons' energies at 300 K, with the atoms at rest, and is summed over 594 inequivalent k-points in r²SCAN, which the program refined. With G₁ and G₂ the perfect crystals' ballistic conductances, the specific resistance is 1/G − (1/G₁ + 1/G₂)/2, a formula that takes the arriving electrons' directions to be randomised. 1 fΩ m² is 10⁻¹⁵ Ω m². Those sizes and methods are of the cell with 4.06 guests per nm². The clean boundary has the same cutoffs, in its own repeat.", "structure_found_by": "The clean boundary is flat, ordered and at 0 K. 5,180 trials on interatomic potentials, ranked by the learned potential PET-MAD, proposed its forms, at the crystal's own composition. r²SCAN relaxed the best in a periodic bicrystal, whose boundaries are about 14 Å apart, and this is the lowest that ended soundly, or the simplest that ties with it. It was then set between two perfect crystals at r²SCAN's lattice, which were held at the offset of that bicrystal's grains, and r²SCAN relaxed the 20 Å between them again, in a slab with about 7 Å or more of each. At 1.35 guests per nm², a learned potential proposed the guest's sites, r²SCAN relaxed 6 of them, and the lowest sound one was taken. Each denser cell starts from that site in a smaller repeat, with no new search, so it needn't be the lowest form at its coverage, and whether it would form wasn't calculated. Every cell was relaxed as a bicrystal with guests at one of its two boundaries, whose grains could part and slide, and then between perfect crystals as the clean one was. The guests are an ordered array, and not a random one. The dilute guest had no moment over 0.1 μB, so no cell has spin.", "tests": "On 15 ordered grain boundaries in 11 conductors, 25 Å of each crystal in the slab changed the resistance by at most 0.5%. Relaxing a region about 10 Å thicker around each of those boundaries changed its resistance by at most 2%. As a second code, SIESTA with TBtrans repeated 200 of our smaller ordered boundaries in PBEsol, on the same structures and by the same formula. Of those, 95 had a guest, and 183 were drawn at random. It gave no result on 2 more. Our DFT code's whole resistance differed from SIESTA's by a median 1.3%, and by at most 20%. In seven null tests, in which the guest was the host's own atom in a shaken supercell, the resistance came within 1.5% of the clean boundary's, and our margin for a real change is twice that. Without the refined run, what the guests add in the main method moved by a median 0.2% of the clean boundary's resistance, and by at most 3%, in 51 cells of 19 cases. A null test at copper's coherent twin was then 3.6% off, so without that run the margin is 7% at a boundary that reflects under a tenth.", "lab_check": "We found no usable measurement of what a known amount of an impurity adds to a boundary's resistance. On elemental metals' clean boundaries this method missed its lab check, as in earlier studies, since real polycrystals resisted up to several times as much.", "doubts": ["Some of these results are doubtful; see the notes after them."], "the_dilute_site": {"about": "In r²SCAN, PBEsol and RPBE, on r²SCAN's structures, scaled to each method's lattice, at a fixed length and at 0 K. A negative energy favours the boundary over the guest's lowest such site in the bulk. That form was also relaxed in a larger cell, of 432 sites, and these energies count from there. In 20 tests, twice the area moved such an energy by about 0.04 eV on average (3 to 6% of the mean size), and by 0.2 eV at most. The lab check above isn't of these energies.", "sort": "in place of Ni", "distance_from_the_boundary's_plane_A": 1.51}, "by_coverage": [{"guests_per_nm2": 1.35, "guests'_spacing_along_their_rows_and_between_those_A": [8.6, 8.6], "doubts": ["Some of these results are doubtful; see the notes after them."], "results": {"r²SCAN": {"specific_resistance_fOhm_m2": 1.23, "conductance_per_fOhm_m2": 0.4593, "perfect_crystal's_ballistic_conductance_per_fOhm_m2": 1.06, "percent_of_channels_reflected": 56.7, "program's_estimate_of_the_k_sum's_error_in_the_conductance_percent": 0.7}, "PBEsol": {"specific_resistance_fOhm_m2": 1.19, "conductance_per_fOhm_m2": 0.4697, "perfect_crystal's_ballistic_conductance_per_fOhm_m2": 1.06, "percent_of_channels_reflected": 55.9, "program's_estimate_of_the_k_sum's_error_in_the_conductance_percent": 0.8}, "LAK": {"specific_resistance_fOhm_m2": 1.28, "conductance_per_fOhm_m2": 0.4491, "perfect_crystal's_ballistic_conductance_per_fOhm_m2": 1.06, "percent_of_channels_reflected": 57.6, "program's_estimate_of_the_k_sum's_error_in_the_conductance_percent": 0.7}}, "clean_boundary's_specific_resistance_fOhm_m2": {"r²SCAN": 1.11, "PBEsol": 1.06, "LAK": 1.18}, "added_resistance_fOhm_m2": {"r²SCAN": 0.12, "PBEsol": 0.13, "LAK": 0.1}, "added_as_percent_of_the_clean": {"r²SCAN": 11, "PBEsol": 12, "LAK": 9}, "agreement": "All 3 methods with a value have it raise the resistance, by 9% to 12%.", "in_r²SCAN": {"guest's_neighbours_within_1.25_times_its_shortest_bonds_A": {"Ni": [2.52, 2.52, 2.9, 2.98, 2.99, 2.99], "Al": [2.58, 2.58, 2.58, 2.63, 2.68, 2.7, 2.71, 2.71]}, "widening_over_the_clean_boundary_A": 0.07, "grains'_slide_from_the_start_A": 0.08, "largest_change_in_a_distance_under_3.5_A_from_the_start_A": 0.03, "guest's_Bader_charge_e": -2.55}, "notes_on_the_results": {"doubts": ["In r²SCAN and PBEsol and LAK this cell or the clean one lacks the second, refined self-consistent run, so their difference is less sure."]}}, {"guests_per_nm2": 4.06, "guests'_spacing_along_their_rows_and_between_those_A": [4.0, 6.1], "doubts": ["Some of these results are doubtful; see the notes after them."], "results": {"r²SCAN": {"specific_resistance_fOhm_m2": 1.37, "conductance_per_fOhm_m2": 0.4315, "perfect_crystal's_ballistic_conductance_per_fOhm_m2": 1.06, "percent_of_channels_reflected": 59.2, "program's_estimate_of_the_k_sum's_error_in_the_conductance_percent": 0.7}, "PBEsol": {"specific_resistance_fOhm_m2": 1.31, "conductance_per_fOhm_m2": 0.4453, "perfect_crystal's_ballistic_conductance_per_fOhm_m2": 1.06, "percent_of_channels_reflected": 58.1, "program's_estimate_of_the_k_sum's_error_in_the_conductance_percent": 0.6}, "LAK": {"specific_resistance_fOhm_m2": 1.42, "conductance_per_fOhm_m2": 0.423, "perfect_crystal's_ballistic_conductance_per_fOhm_m2": 1.06, "percent_of_channels_reflected": 60.1, "program's_estimate_of_the_k_sum's_error_in_the_conductance_percent": 0.7}}, "clean_boundary's_specific_resistance_fOhm_m2": {"r²SCAN": 1.11, "PBEsol": 1.06, "LAK": 1.18}, "added_resistance_fOhm_m2": {"r²SCAN": 0.26, "PBEsol": 0.24, "LAK": 0.24}, "added_as_percent_of_the_clean": {"r²SCAN": 23, "PBEsol": 23, "LAK": 20}, "agreement": "All 3 methods with a value have it raise the resistance, by 20% to 23%.", "in_r²SCAN": {"guest's_neighbours_within_1.25_times_its_shortest_bonds_A": {"Ni": [2.53, 2.53, 2.95, 2.99, 2.99, 3.01], "Al": [2.59, 2.6, 2.62, 2.62, 2.69, 2.71, 2.71, 2.72]}, "widening_over_the_clean_boundary_A": 0.21, "grains'_slide_from_the_start_A": 0.3, "largest_change_in_a_distance_under_3.5_A_from_the_start_A": 0.18, "guest's_Bader_charge_e": -2.26}, "notes_on_the_results": {"doubts": ["In r²SCAN and PBEsol and LAK this cell or the clean one lacks the second, refined self-consistent run, so their difference is less sure."]}}], "the_boundary": {"about": "In r²SCAN, for the clean boundary in the periodic bicrystal. A bond joins unlike atoms within 3.1 Å. An atom is disturbed if its neighbours lie, as a root mean square, over a tenth of the shortest bond from their places in either grain.", "lattice_constants_A": [2.864, 2.864, 2.864], "energy_J_m2": 1.198, "excess_volume_A3_per_A2": 0.5, "repeat's_area_A2": 24.6, "the_boundary's_plane_is": "no mirror or glide plane", "disturbed_atoms_per_nm2": 61.0, "net_bonds_missing_per_nm2": 24.4, "shortest_distances_A": {"bicrystal": {"Al–Al": 2.65, "Al–Ni": 2.34, "Ni–Ni": 2.4}, "bulk": {"Al–Al": 2.86, "Al–Ni": 2.48, "Ni–Ni": 2.86}}}, "structure_at_4.06_guests_per_nm2": {"guest's_place_among_the_atoms_between_counted_from_0": 23, "repeat_in_the_plane_A": [[4.05, 0.0, 0.0], [2.025, 6.075, 0.0]], "lower_crystal": {"fills_the_heights_below_A": 3.811, "vectors_A": [[4.05, 0.0, 0.0], [-2.025, 6.075, 0.0], [0.0, -2.7, 0.9546]], "atoms_A": [["Ni", 2.024, 4.876, 4.527], ["Al", 2.024, 4.201, 6.913]]}, "atoms_between_A": [["Al", 2.024, 0.15, 4.044], ["Ni", 2.024, 4.877, 4.528], ["Al", 4.049, 3.526, 5.003], ["Ni", 2.024, 2.168, 5.477], ["Al", 4.049, 0.829, 5.969], ["Ni", 4.049, 5.562, 6.425], ["Al", 2.024, 4.201, 6.904], ["Ni", 4.049, 2.86, 7.389], ["Al", 2.024, 1.508, 7.873], ["Ni", 4.049, 0.138, 8.368], ["Al", 4.049, 4.872, 8.79], ["Ni", 2.024, 3.56, 9.302], ["Al", 4.049, 2.135, 9.768], ["Ni", 2.024, 0.753, 10.194], ["Al", 2.024, 5.605, 10.95], ["Ni", 4.049, 4.145, 11.079], ["Al", 2.024, 2.797, 11.608], ["Ni", 4.049, 1.782, 12.308], ["Ni", 2.024, 0.135, 12.548], ["Al", 4.049, 3.861, 13.505], ["Al", 2.024, 5.951, 13.731], ["Al", 2.024, 1.852, 14.221], ["Ni", 2.024, 4.056, 15.218], ["W", 4.049, 5.552, 15.486], ["Al", 4.049, 0.928, 16.294], ["Ni", 2.024, 2.141, 16.754], ["Al", 4.049, 3.512, 17.089], ["Ni", 2.024, 4.871, 17.574], ["Al", 2.024, 0.148, 18.122], ["Ni", 4.049, 1.568, 18.621], ["Al", 2.024, 2.892, 19.081], ["Ni", 4.049, 4.235, 19.537], ["Al", 2.024, 5.576, 20.003], ["Ni", 2.024, 0.857, 20.488], ["Al", 4.049, 2.204, 20.993], ["Ni", 2.024, 3.551, 21.467], ["Al", 4.049, 4.903, 21.923], ["Ni", 4.049, 0.164, 22.407], ["Al", 2.024, 1.521, 22.883], ["Ni", 4.049, 2.877, 23.367], ["Al", 2.024, 4.224, 23.843]], "upper_crystal": {"fills_the_heights_above_A": 24.078, "vectors_A": [[-4.05, 0.0, 0.0], [2.025, -6.075, 0.0], [0.0, 2.7, 0.9546]], "atoms_A": [["Ni", 4.049, 1.525, 18.589], ["Al", 4.049, 2.2, 20.976]]}}, "notes_on_the_results": {"doubts": ["Few or none of the search's random starts led straight to this form, so a lower one may well exist."]}, "run_times": ["r²SCAN relaxation between two leads, in our DFT code (70 atoms): 10 s on one H200.", "r²SCAN relaxation of a bicrystal and its third vector, in our DFT code, 2 runs (168 atoms): 56 to 70 s each on 32 vCPUs (AMD EPYC, AMD EPYC 9755).", "r²SCAN relaxation between two leads, in our DFT code, 2 runs (71 to 210 atoms): 102 to 399 s each on 32 vCPUs (AMD EPYC 9755, Intel Xeon).", "r²SCAN transmission in our DFT code (306 atoms): 192 s on one H100.", "PBEsol transmission in our DFT code (306 atoms): 169 s on one H100.", "LAK transmission in our DFT code (306 atoms): 274 s on one H100.", "r²SCAN transmission in our DFT code, 2 runs (102 to 103 atoms): 422 to 524 s each on 32 vCPUs (AMD EPYC, AMD EPYC 9755).", "PBEsol transmission in our DFT code, 2 runs (102 to 103 atoms): 582 to 738 s each on 32 vCPUs (Intel Xeon).", "LAK transmission in our DFT code, 2 runs (102 to 103 atoms): 718 to 894 s each on 32 vCPUs (AMD EPYC 9755, Intel Xeon).", "r²SCAN relaxation of a bicrystal and its third vector, in our DFT code, 2 runs (56 atoms): 34 to 93 s each on 16 vCPUs (Intel Xeon 6975P-C)."]}